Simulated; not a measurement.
{"formula": "C20H12N4S2Se2", "space_group": "P2_1/c", "property": "Bader charges", "method": {"name": "r²SCAN+rVV10, with Bader's analysis of the density", "program": "our DFT code", "known_error": "In our tests on over 100 crystals, our DFT code's and VASP's mean charges of an element differed by 0.01 e in the median, and by about 0.3 e at most, in perchlorates, where our DFT code's match a calculation with all the electrons."}, "notes": ["Sites are numbered by element in the order of the structure's list, and are given only where an element's atoms differ by 0.05 e or more.", "A Bader charge is not an oxidation state: in a salt it's usually smaller, and in an alloy it also counts how the atoms share the space.", "Our own script averages the atoms' charges, and gives any maximum of the density on a bond between two like atoms of a non-metal or metalloid to those atoms."], "caution": "The crystal's structure or ground state is in some doubt; see the notes after the results.", "structure": {"cell": {"a": 8.758, "b": 4.547, "c": 23.931, "beta": 111}, "sites": [["C", "4e", 0.0764, 0.1042, 0.0847], ["C", "4e", 0.0811, 0.0441, 0.507], ["C", "4e", 0.0916, 0.6904, 0.4274], ["C", "4e", 0.1021, 0.7238, 0.1665], ["C", "4e", 0.1544, 0.2402, 0.0509], ["C", "4e", 0.1588, 0.8859, 0.1292], ["C", "4e", 0.1699, 0.5954, 0.9742], ["C", "4e", 0.1862, 0.159, 0.7508], ["C", "4e", 0.2197, 0.5315, 0.2056], ["C", "4e", 0.3662, 0.5464, 0.197], ["H", "4e", 0.0218, 0.2441, 0.3347], ["H", "4e", 0.0624, 0.2486, 0.7325], ["H", "4e", 0.196, 0.0339, 0.791], ["H", "4e", 0.2797, 0.1818, 0.0578], ["H", "4e", 0.2712, 0.1567, 0.2643], ["H", "4e", 0.4755, 0.0803, 0.7194], ["N", "4e", 0.1855, 0.5854, 0.3993], ["N", "4e", 0.3253, 0.5372, 0.9844], ["Se", "4e", 0.3832, 0.749, 0.4324], ["S", "4e", 0.3616, 0.707, 0.6425]], "relaxed_in": "r²SCAN+rVV10", "starting_structure": "a measured one from the Crystallography Open Database"}, "values": {"mean_charges_e": {"C": 0.07, "H": 0.06, "N": -1.17, "Se": 1.03, "S": 0.21}, "charges_of_unlike_sites_e": {"C1": 0.04, "C2": 0.02, "C3": 0.6, "C4": -0.01, "C5": -0.01, "C6": -0.21, "C7": 0.59, "C8": -0.01, "C9": 0.03, "C10": -0.29, "H1": 0.1, "H2": 0.03, "H3": 0.04, "H4": 0.06, "H5": 0.02, "H6": 0.1}, "mean_basin_volumes_Å3": {"C": 9.4, "H": 6.4, "N": 16.1, "Se": 27.5, "S": 25.8}}, "ground_state": {"method": "r²SCAN+rVV10", "program": "our DFT code", "energy_above_hull_meV_per_atom": 264, "magnetic_order": "none"}, "notes_on_the_results": {"notes": ["The remaining notes are on the crystal's structure and ground state.", "In our tests on crystals of molecules, so narrow a gap in r²SCAN+rVV10 was typically 25 to 40% narrower than HSE06's, which may itself be too narrow."]}, "run_times": {"this_property": ["Our DFT code, r²SCAN+rVV10 single point with Bader charges (80 atoms, 48 k-points): 78 s on 16 vCPUs (Intel Xeon)."]}}